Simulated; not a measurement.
{"formula": "Ra2DyCu2CoO7", "space_group": "Pmmm", "property": "band gap", "method": {"name": "HSE06, without phonons or spin–orbit coupling", "program": "our DFT code", "known_error": "In our tests on 44 magnetic insulators of 3d metals, HSE06 missed the measured gap, mostly an edge of absorption, by 0.7 eV on average, and was usually too wide."}, "notes": ["Whether the gap is direct is judged in the zone of the magnetic cell, which is twice as large as the crystal's primitive cell and folds its bands.", "Real 4f levels can lie within the gap, and absorb light below it.", "HSE06 can hold up moments and open a false gap in a compound that is really a metal, as many with one d electron or a mixed valence are.", "HSE06 with spin–orbit coupling isn't set up here for magnets.", "Spin–orbit coupling, which is left out, may change this gap.", "The remaining notes are on the crystal's structure and ground state.", "Nearly all the compounds of Ra from which the hull is built are copies of like elements' compounds, so a missing competing phase is likelier than usual.", "Dy is calculated as trivalent, with its 4f electrons held in the core, so their moment and levels are left out. Its PAW file is pslibrary's, regenerated with an added f projector that was set by agreement with VASP.", "r²SCAN binds monovalent Cu in oxides too weakly against divalent Cu and the metal, by about 0.1 eV for each Cu atom in our test against measurement. So it makes Cu₂O unstable against CuO and Cu, though the real one is stable.", "r²SCAN+U can choose the wrong magnetic order, or give one to a crystal that really has none."], "structure": {"cell": {"a": 3.877, "b": 3.877, "c": 12.102}, "sites": [["Ra", "2q", 0, 0, 0.3118], ["Dy", "1a", 0, 0, 0], ["Cu", "2t", 0.5, 0.5, 0.1288], ["Co", "1h", 0.5, 0.5, 0.5], ["O", "1d", 0.5, 0, 0.5], ["O", "2r", 0, 0.5, 0.1173], ["O", "2s", 0.5, 0, 0.1166], ["O", "2t", 0.5, 0.5, 0.3516]], "relaxed_in": "r²SCAN+U (U = 2.3 eV on Co)", "starting_structure": "a guess, made by putting other elements into another crystal's structure, with its cell estimated from like compounds, by learned potentials and a fit to DFT's volumes"}, "values": {"band_gap_eV": 1.69, "gap_type": "direct", "least_direct_gap_eV": 1.69, "band_gap_with_spin_orbit_eV": null, "sizes_of_the_largest_moments_within_atomic_spheres_μB": {"Co": 1.69, "Cu": 0.67}}, "ground_state": {"method": "r²SCAN+U", "program": "our DFT code", "energy_above_hull_meV_per_atom": 28, "band_gap_eV": 0.34, "magnetic_order_without_4f_moments": "antiferromagnetic"}, "notes_on_the_results": {"notes": ["HSE06 was started in more than one way, since it can stay in whichever state of an open shell it begins with.", "The run that is given began from a filling of the orbitals that a search in PBEsol+U had found, with a U on the d or f orbitals in its semilocal first stage alone.", "It ends 5.9 meV per atom below the state that HSE06 reaches from r²SCAN+U's moments alone, on the same structure."]}, "run_times": {"this_property": ["Our DFT code, HSE06 single point with band energies, 2 runs (26 atoms, 9 k-points, bands at 3 k-points, spin-polarised): 6.2 to 8.5 min each on 32 vCPUs (Intel Xeon).", "Our DFT code, PBEsol+U single point, 2 runs (26 atoms, 9 k-points, spin-polarised): 14 to 42 s each on 16 vCPUs (Intel Xeon).", "Our DFT code, PBEsol+U search for the lowest filling of the orbitals (26 atoms, 9 k-points, spin-polarised, light settings): 2.0 min on 16 vCPUs (Intel Xeon).", "Together these used 8.6 vCPU-hours."]}}